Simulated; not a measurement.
{"formula": "ZnF2", "space_group": "P4_2/mnm", "property": "doping limits", "method": {"name": "r²SCAN supercells of the charged native defects, at one k-point, corrected for their size, and set against HSE06's band edges", "program": "VASP 6.6.1, with our DFT code for the band edges and the permittivity, and pydefect 0.10.1 for the correction", "known_error": "Where two crystals' limits differed by 0.75 eV or more, the one with the lower value had reached the higher measured carrier density in 26 of 26 p-type pairs, mostly against three oxides, and 36 of 47 n-type ones, and in wide gaps the limits can be too hopeful by 0.7 eV or more."}, "notes": ["The limits are from vacancies of Zn and F; interstitial Zn and F; the antisites F on Zn and Zn on F. Net charges are in brackets, with any spin. With its electrons paired, each is taken at its usual charges, or, if it has none, at growing charges of both signs, up to one that is too great for it, and beyond 4 only as far as its ions' full charges lead. Unpaired electrons are tried where one of those states has a level for them. A listed state needn't be the defect's stable one anywhere in the gap, and at a high charge may include carriers that the host traps beside it. The supercell has 78 atoms, and its images lie 9.9 Å apart. There, at one mean-value k-point, away from Γ, VASP relaxed 37 defect structures with PBEsol, and then, with r²SCAN, each defect's best at each charge that it held. A relaxation stops, often at its first step in the second functional, once it is predicted to gain under 4 meV more in the first or 8 meV in the second, and that gain is counted. One that runs out of steps may have up to 50 meV left. The size correction (after Kumagai and Oba) uses a static permittivity of 6.4 to 8.1 by axis.", "A limit is the Fermi level at which the first of these native defects costs nothing, and says nothing of whether a dopant dissolves or is shallow. The growth may be as rich in F as the element is at 0 K, and isn't limited by the hot gas.", "The remaining notes are on the crystal's structure and ground state.", "The gap of a halide in r²SCAN is typically 25 to 35% too narrow, by our tests."], "caution": "Some of these results are doubtful; see the notes after them.", "values": {"host_band_gap_eV": 6.15, "p_type_limit_above_valence_band_eV": -0.52, "n_type_limit_below_conduction_band_eV": -0.11, "growth_for_these_limits": "the best for each doping", "are_only_lower_bounds": true}, "structure": {"cell": {"a": 4.703, "c": 3.127}, "sites": [["Zn", "2a", 0, 0, 0], ["F", "4f", 0.3032, 0.3032, 0]], "relaxed_in": "r²SCAN", "starting_structure": "a measured one from the Crystallography Open Database"}, "ground_state": {"method": "r²SCAN", "program": "our DFT code", "energy_above_hull_meV_per_atom": 0, "magnetic_order": "none"}, "notes_on_the_results": {"notes": ["Aligned by the mean electrostatic potential, HSE06's valence-band top lies 1.40 eV below r²SCAN's, and its conduction-band bottom 0.54 eV above r²SCAN's, whose gap is 4.22 eV with the supercell's settings. The chemical potentials are bounded by the crystal's competing phases, calculated in our DFT code with r²SCAN at 0 K. Any lower form of its own formula is ignored.", "p-type limit: −0.52 eV, counted from the valence-band top into the gap, and so inside the band. Only with the Fermi level there would the F vacancy (+) cost nothing. In a gap this wide, the error in that edge leaves it open whether p-type doping is hindered. This is in the growth that favours p-type doping most, with chemical potentials, counted from the elements at 0 K, of −7.77 eV for Zn and 0.00 eV for F, in equilibrium with F₂.", "In that growth, with the Fermi level at the valence-band top, the formation energies, in the order in which the donors would pin it, are 0.52 eV for the F vacancy (+), 1.17 eV for interstitial Zn (2+), 2.96 eV for Zn on F (3+), 6.12 eV for Zn on F (2+, spin 1/2), 3.48 eV for F on Zn (+, spin 1), 6.94 eV for interstitial Zn (+, spin 1/2) and 9.16 eV for Zn on F (+). Around the F vacancy (+), its 3 nearest Zn (at first 2.03 Å away) move about 0.2 Å outwards.", "n-type limit: −0.11 eV, counted from the conduction-band bottom into the gap, and so inside the band. Only with the Fermi level there would the Zn vacancy (2−) cost nothing. In a gap this wide, the error in that edge leaves it open whether n-type doping is hindered. This is in the growth that favours n-type doping most, with chemical potentials, counted from the elements at 0 K, of 0.00 eV for Zn and −3.89 eV for F, in equilibrium with elemental Zn.", "In that growth, with the Fermi level at the conduction-band bottom, the formation energies, in the order in which the acceptors would pin it, are 0.23 eV for the Zn vacancy (2−), 0.20 eV for the F vacancy (−), 1.12 eV for F on Zn (3−), 0.77 eV for interstitial F (−), 5.12 eV for F on Zn (2−, spin 1/2), 2.96 eV for Zn on F (−), 4.22 eV for the Zn vacancy (−, spin 1/2) and 8.88 eV for F on Zn (−). Around the Zn vacancy (2−), its 6 nearest F (at first 2.03 Å away) move about 0.15 Å outwards.", "HSE06 often falls short in a gap this wide. DD-RSH-CAM, a hybrid whose exact exchange follows the crystal's screening in r²SCAN, puts the band edges 10.3 eV apart, by our DFT code and without spin–orbit coupling. With its edges in place of HSE06's, the same defects would give a p-type limit of 2.57 eV and an n-type limit of 0.92 eV. That can't be trusted across so large a difference, but the limits from HSE06 are probably too hopeful.", "Interstitial F (+), F on Zn (3+) and F on Zn (2+) are left out, since each doesn't hold that charge here, and takes electrons from the valence band or from distant atoms. Zn on F (3−) and Zn on F (2−) are left out, since each doesn't hold that charge here, and gives electrons to the conduction band or to distant atoms. Whether a defect holds a charge was tested only in PBEsol or r²SCAN, so a state that is left out might be held with the Fermi level between r²SCAN's band edge and HSE06's. Both limits lie beyond r²SCAN's own band edges, so such a state could pin the Fermi level sooner. A hole or an electron in a wide orbital that is made of a band's own states is taken to move with that band's edge from r²SCAN to HSE06. The formation energies above include that change, which is 0.54 eV for interstitial Zn (+, spin 1/2) and 2.79 eV for F on Zn (+, spin 1).", "A self-trapped hole in the perfect crystal, which isn't counted here, costs nothing with the Fermi level 0.93 eV above the valence-band top, so by this method it pins the Fermi level there first."]}, "run_times": {"this_property": ["Our DFT code, r²SCAN single point (6 atoms, 128 k-points): 5 s on 4 vCPUs (AMD EPYC).", "Our DFT code, HSE06 single point with band energies (6 atoms, 64 k-points, bands at 2 k-points): 11 s on 16 vCPUs (AMD EPYC).", "Our DFT code, r²SCAN single point with band energies (6 atoms, 250 k-points, bands at 4 k-points): 6 s on 4 vCPUs (AMD EPYC).", "Our DFT code, r²SCAN DFPT Γ-point phonons, permittivity and Born charges with their ground state (6 atoms, 128 k-points, further k-points of its own for the field's response): 23 s on 4 vCPUs (AMD EPYC).", "pydefect, finite-size charge corrections, 53 runs: 2 to 4 s each on 4 vCPUs, summing to 2.1 min.", "Our DFT code, r²SCAN DFPT permittivity and Born charges with their ground state (6 atoms, 128 k-points, further k-points of its own for the field's response): 12 s on 4 vCPUs (AMD EPYC).", "Our DFT code, RPA@r²SCAN dielectric matrix at one q-point with its ground state (6 atoms, 8 k-points, 621 empty bands, 150 eV screening cutoff): 7 s on 4 vCPUs (AMD EPYC).", "Our DFT code, DD-RSH-CAM single point (6 atoms, 64 k-points): 8 s on 16 vCPUs (AMD EPYC).", "Our DFT code, DD-RSH-CAM's screened stand-in single point with band energies (6 atoms, 64 k-points, bands at 2 k-points): 14 s on 16 vCPUs (AMD EPYC).", "Its runs, timed or not, include those on the perfect crystal, and any on an element, but not those behind its hull of competing phases."]}}